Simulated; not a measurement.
{"formula": "CaZrO3", "space_group": "Pm-3m", "property": "relaxed structure and ground state", "method": {"name": "HSEsol", "program": "dft", "in_general": "The crystal is relaxed with density functional theory in a plane-wave PAW code, using HSEsol, a hybrid of PBEsol with a quarter of exact exchange at short range, with spin. DFT starts from a learned potential's guess (PET-MAD or PET-OMat) where that lies near the starting structure, and from the starting structure too where the guess goes far. A few collinear magnetic orders are tried wherever a moment survives, and the relaxation keeps the starting symmetry unless such an order lowers it. All this is at 0 K, for perfectly ordered crystals, without zero-point energy, spin–orbit coupling, a Hubbard U or long-range dispersion forces. Here r²SCAN relaxes each crystal first and searches its magnetic orders. HSEsol then relaxes it again on a coarser k-mesh, and its energy is corrected to the usual mesh by the change that r²SCAN shows between the two. In HSE06, where we tested it, that leaves an error of about 2 meV per atom in an insulator, and up to 20 in a metal. Where both functionals give a crystal no moments and a gap of over 0.15 eV, and r²SCAN shows that the coarser mesh displaces its structure, that is corrected in the same way.", "caveats": ["HSEsol keeps HSE06's screening length, which HSE06's authors chose partly by its agreement with 13 solids' measured band gaps, and this crystal may have been among them."]}, "values": {"volume_Å3_per_atom": 13.56, "density_g_per_cm3": 4.39, "formation_energy_eV_per_atom": -3.316, "band_gap_eV": 4.86, "least_direct_gap_eV": 5.28, "magnetic_order": "none"}, "structure": {"cell": {"a": 4.077}, "sites": [["Ca", "1a", 0, 0, 0], ["Zr", "1b", 0.5, 0.5, 0.5], ["O", "3c", 0, 0.5, 0.5]], "relaxed_in": "HSEsol", "starting_structure": "a calculated one from the Materials Project", "before_relaxation": {"space_group": "Pm-3m", "cell": {"a": 4.137}, "sites": [["Ca", "1a", 0, 0, 0], ["Zr", "1b", 0.5, 0.5, 0.5], ["O", "3c", 0, 0.5, 0.5]]}}, "notes_on_the_results": {"notes": ["Relaxed CaZrO₃: space group Pm-3m, 5 atoms in the primitive cell, 13.56 Å³ per atom, 4.39 g/cm³", "Neighbours: Ca has 12 O at 2.88 Å [CaO₁₂ cuboctahedron]. Zr has 6 O at 2.04 Å [ZrO₆ octahedron]. O has 2 Zr at 2.04 Å (180° apart) and 4 Ca at 2.88 Å. The shortest Ca–Zr distance is 3.53 Å.", "Formation energy: −3.316 eV per atom, from fcc Ca (space group Fm-3m), ω-Zr (space group P6/mmm; HSEsol puts this form 12 meV per atom lower than hcp Zr) and O₂ molecules.", "Magnetism: no moments.", "r²SCAN had relaxed the crystal to 13.90 Å³ per atom.", "Band gap (HSEsol): 4.86 eV, indirect, from R to Γ. The least direct gap is 5.28 eV, at Γ. On this structure r²SCAN's gap is 3.95 eV, and its least direct gap is 4.24 eV."], "on_the_method": {"caveats": ["At room temperature the crystal is orthorhombic, so a measurement may be of that form and not of this one."]}}, "run_times": {"this_calculation": ["The learned potential PET-MAD, first guess at the structure, which DFT may not use (5 atoms): 21 s on 4 vCPUs (AMD EPYC).", "r²SCAN single point, 4 runs (5 atoms): from 4 s (54 k-points) to 7 s (128 k-points, spin-polarised) on 4 vCPUs (Intel Xeon), summing to 21 s.", "r²SCAN relaxation (5 atoms, 128 k-points, 4 steps): 10 s on 4 vCPUs (Intel Xeon).", "HSEsol relaxation (5 atoms, 54 k-points, 4 steps): 12 s on 16 vCPUs (Intel Xeon).", "r²SCAN single point with band energies, 2 runs (5 atoms, 128 k-points): 5 s (bands at 4 k-points) and 6 s (bands at 49 k-points) on 4 vCPUs (Intel Xeon).", "HSEsol single point with band energies (5 atoms, 5×5×5 k-mesh, bands at 1 k-point): 6 s on 16 vCPUs (Intel Xeon).", "Together these used 9.0 vCPU-minutes."]}}